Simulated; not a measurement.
{"formula": "La2SiP", "space_group": "Cmcm", "property": "Bader charges", "method": {"name": "r²SCAN+rVV10, with Bader's analysis of the density", "program": "our DFT code", "known_error": "In our tests on over 100 crystals, our DFT code's and VASP's mean charges of an element differed by 0.01 e in the median, and by about 0.3 e at most, in perchlorates, where our DFT code's match a calculation with all the electrons."}, "notes": ["Sites are numbered by element in the order of the structure's list, and are given only where an element's atoms differ by 0.05 e or more.", "A Bader charge is not an oxidation state: in a salt it's usually smaller, and in an alloy it also counts how the atoms share the space.", "Our own script averages the atoms' charges, and gives any maximum of the density on a bond between two like atoms of a non-metal or metalloid to those atoms.", "Electrons between the atoms, as in an electride, count as an atom's unless the density has a maximum there."], "structure": {"cell": {"a": 4.413, "b": 24.031, "c": 4.088}, "sites": [["La", "4c", 0, 0.0677, 0.25], ["La", "4c", 0, 0.3107, 0.25], ["Si", "4c", 0, 0.4686, 0.25], ["P", "4c", 0, 0.188, 0.25]], "relaxed_in": "r²SCAN+rVV10", "starting_structure": "a calculated one from the Alexandria database"}, "values": {"mean_charges_e": {"La": 1.49, "Si": -1.17, "P": -1.81}, "charges_of_unlike_sites_e": {"La1": 1.39, "La2": 1.6}, "mean_basin_volumes_Å3": {"La": 24.0, "Si": 27.9, "P": 32.4}}, "ground_state": {"method": "r²SCAN+rVV10", "program": "our DFT code", "energy_above_hull_meV_per_atom": 14, "magnetic_order": "none"}, "run_times": {"this_property": ["Our DFT code, r²SCAN+rVV10 single point with Bader charges (8 atoms, 384 k-points): 30 s on 4 vCPUs (AMD EPYC)."]}}